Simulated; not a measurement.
{"formula": "La2MgAl", "space_group": "Imm2", "property": "plasma frequency and Fermi velocity", "method": {"name": "r²SCAN", "program": "The DFT code and BoltzTraP2 26.3.1", "known_error": "In our tests on 28 metals, its plasma frequencies missed the measured ones by 13% in the median and were mostly too high, most of all in the magnets Fe and FeSn, at 1.7 and 2.6 times the measured."}, "notes": ["BoltzTraP2 interpolated the bands from 766 irreducible k-points. The sums over the Fermi surface are at 300 K, without spin–orbit coupling. The plasma frequency is Drude's, unscreened. All electrons are taken to have one mean free path λ, which isn't calculated. Correlations that make electrons heavier are left out.", "These are the figures of the magnetic order that is given, and can change much with that order."], "caution": "The crystal's structure or ground state is in some doubt; see the notes after the results.", "structure": {"cell": {"a": 3.898, "b": 5.387, "c": 10.924}, "sites": [["La", "2a", 0, 0, 0], ["La", "2b", 0, 0.5, 0.2225], ["Mg", "2a", 0, 0, 0.4454], ["Al", "2b", 0, 0.5, 0.7606]], "relaxed_in": "r²SCAN", "starting_structure": "a calculated one from the Alexandria database"}, "values": {"plasma_frequency_eV": 3.39, "rms_fermi_velocity_1e5_m_per_s": 3.65, "resistivity_times_mean_free_path_1e-16_ohm_m2": 17.3, "lowest_plasma_frequency_eV": 2.67, "highest_plasma_frequency_eV": 4.04, "resistivity_times_mean_free_path_along_best_axis_1e-16_ohm_m2": 12.6, "resistivity_times_mean_free_path_along_worst_axis_1e-16_ohm_m2": 25.5, "spin_polarisation_of_current_percent": -2}, "ground_state": {"method": "r²SCAN", "program": "dft", "energy_above_hull_meV_per_atom": 66, "magnetic_order": "ferromagnetic", "kind_of_order_is_decided_in_this_method": false}, "notes_on_the_results": {"notes": ["The plasma frequency is 4.04 eV along a, 3.33 along c and 2.67 along b, with a root mean square of 3.39.", "The resistivity times λ is 12.6 × 10⁻¹⁶ Ω m² along a, 18.0 along c and 25.5 along b, with a harmonic mean of 17.3.", "The mean plasma frequency is 2.37 eV for the majority spin and 2.42 eV for the minority spin, which add in squares. In these sums the two spins have 0.35 and 0.60 states per eV and atom, with root-mean-square velocities of 4.22 and 3.27 × 10⁵ m/s. With one relaxation time, the current's spin polarisation is 2%, in favour of the minority spin.", "The remaining notes are on the crystal's structure and ground state.", "Another structure of this formula, one from the Materials Project in space group Fm-3m, lies 42 meV per atom below the crystal.", "The magnetic order is undecided, since a rougher run with opposed spins, which are slight within the atomic spheres, ended near or below parallel spins and wasn't followed up. DFT often gives a metal weak moments that the real one lacks, so this one's may not be real."]}, "run_times": {"this_property": ["r²SCAN single point with band energies, 5 runs (4 atoms, 1,728 k-points, spin-polarised): from 55 s (bands at 290 k-points) to 76 s (bands at 320 k-points) on 16 vCPUs (Intel Xeon), summing to 5.3 min.", "BoltzTraP2, band interpolation and Boltzmann transport, 3 runs (4 atoms): from 7 s (10 bands, 290 irreducible k-points) to 13 s (9 bands, 766 irreducible k-points) on 4 vCPUs (AMD EPYC), summing to 29 s.", "Together these used 86 vCPU-minutes."]}}